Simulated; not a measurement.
{"formula": "NiS3O9", "space_group": "Cc", "property": "effective masses", "method": {"name": "r²SCAN+U without spin–orbit coupling or phonons, as the bare bands' conductivity masses, averaged over each edge's carriers at 300 K", "program": "The DFT code and BoltzTraP2 26.3.1"}, "notes": ["A carrier's mass is the harmonic mean over directions.", "The distance to the next band is the least at one k-point, among the states within 0.1 eV of the edge.", "The moments are held in their order, which a real crystal may have lost at 300 K. Another order, even of nearly the same energy, can halve or double a heavy mass.", "These masses can depend strongly on the U, and with the same U two codes differed by a quarter in one of our tests. Real carriers in such a crystal may hop as small polarons, which are left out.", "Coordinates of k are in the reciprocal axes of the conventional cell.", "The remaining notes are on the crystal's structure and ground state.", "In our tests on oxides of divalent Mn or Ni, the gap in r²SCAN with a U was mostly too narrow, by up to 1.8 eV.", "r²SCAN+U can choose the wrong magnetic order, or give one to a crystal that really has none."], "caution": "Some of these results are doubtful; see the notes after them.", "values": {"electron_mass_mₑ": 7.1, "electron_masses_by_direction_mₑ": {"along b": 5.0, "at 11° from the normal to the bc plane": 6.6, "at 11° from c": 14}, "electron_density_of_states_mass_mₑ": 6.0, "effective_density_of_conduction_states_at_300_K_per_cm3": 3.7e+20, "conduction_bottom_at": "zone-boundary point k = (0.5, 0.5, 0)", "distance_to_the_next_conduction_band_of_its_spin_eV": 0.04, "hole_mass_mₑ": 6.4, "hole_masses_by_direction_mₑ": {"at 11° from c": 4.9, "along b": 7.3, "at 11° from the normal to the bc plane": 7.7}, "hole_density_of_states_mass_mₑ": 6.1, "effective_density_of_valence_states_at_300_K_per_cm3": 3.8e+20, "valence_top_at": "zone-boundary point k = (0.5, 0.5, −0.5)", "distance_to_the_next_valence_band_of_its_spin_eV": 0.11}, "structure": {"cell": {"a": 13.49, "b": 7.14, "c": 9.301, "beta": 126.18}, "sites": [["Ni", "4a", 0, 0.2507, 0], ["S", "4a", 0.1162, 0.435, 0.81], ["S", "4a", 0.2242, -0.034, 0.8054], ["S", "4a", 0.3537, 0.4674, 0.6361], ["O", "4a", 0.0817, 0.2849, 0.6876], ["O", "4a", 0.061, 0.4341, 0.9056], ["O", "4a", 0.1088, 0.3771, 0.2413], ["O", "4a", 0.1651, 0.0857, 0.1205], ["O", "4a", 0.2625, 0.4004, 0.9569], ["O", "4a", 0.2843, 0.3096, 0.6241], ["O", "4a", 0.3558, 0.0635, 0.4207], ["O", "4a", 0.3892, 0.4, 0.277], ["O", "4a", 0.4547, 0.4273, 0.6246]], "relaxed_in": "r²SCAN+U (U = 2.4 eV on Ni)", "starting_structure": "a calculated one from the Alexandria database"}, "ground_state": {"method": "r²SCAN+U", "program": "dft", "energy_above_hull_meV_per_atom": 43, "magnetic_order": "antiferromagnetic"}, "notes_on_the_results": {"notes": ["The remaining notes are on the crystal's structure and ground state.", "The crystal's relaxation moved far from the starting structure."], "on_the_method": {"known_error": "We have no test on magnets or on bands as narrow as its electrons' and holes', whose masses depend strongly on the functional and the U, and whose real carriers often hop as small polarons."}}, "run_times": {"this_property": ["r²SCAN+U single point with band energies, 4 runs (26 atoms, 120 k-points, spin-polarised): from 74 s (bands at 74 k-points) to 2.8 min (bands at 320 k-points) on 16 vCPUs (AMD EPYC), summing to 9.0 min.", "BoltzTraP2, band interpolation and Boltzmann transport (26 atoms, 12 bands, 334 irreducible k-points): 7 s on 4 vCPUs (AMD EPYC).", "Together these used 2.4 vCPU-hours."]}}